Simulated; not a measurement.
{"formula": "C16H17N3O3", "space_group": "P-1", "property": "effective masses", "method": {"name": "r²SCAN+rVV10 without spin–orbit coupling or phonons, as the bare bands' conductivity masses, averaged over each edge's carriers at 300 K", "program": "The DFT code and BoltzTraP2 26.3.1"}, "notes": ["A carrier's mass is the harmonic mean over directions.", "The distance to the next band is the least at one k-point, among the states within 0.1 eV of the edge.", "A density-of-states mass gives the effective density of states at 300 K, and can lie under the conductivity mass where a band isn't parabolic.", "Values are capped at 50 mₑ. A heavier mass is only rough, and the interpolation's noise can make it far too light.", "Coordinates of k are in the reciprocal axes of the conventional cell.", "The remaining notes are on the crystal's structure and ground state.", "In a crystal of molecules, the gap in r²SCAN+rVV10 was typically 35 to 45% narrower than by G₀W₀ in our tests."], "caution": "Some of these results are doubtful; see the notes after them.", "values": {"electron_mass_mₑ": 10, "electron_masses_by_direction_mₑ": {"along a": 3.5, "along b": "over 50", "normal to the ab plane": "over 50"}, "electron_density_of_states_mass_mₑ": 8.5, "effective_density_of_conduction_states_at_300_K_per_cm3": 6.2e+20, "conduction_bottom_at": "zone-boundary point k = (0.5, 0, −0.5)", "distance_to_the_next_conduction_band_eV": 0.0, "hole_mass_mₑ": 15, "hole_masses_by_direction_mₑ": {"at 4° from a": 6.8, "at 3° from b": 23, "normal to the ab plane": "over 50"}, "hole_density_of_states_mass_mₑ": 6.9, "effective_density_of_valence_states_at_300_K_per_cm3": 4.6e+20, "valence_top_at": "zone-boundary point k = (0.5, 0, 0)", "distance_to_the_next_valence_band_eV": 0.05}, "structure": {"cell": {"a": 5.353, "b": 8.374, "c": 16.375, "alpha": 95.36, "beta": 96.63, "gamma": 90.99}, "sites": [["C", "2i", 0.0291, 0.19, 0.0724], ["C", "2i", 0.1128, 0.7647, 0.7935], ["C", "2i", 0.084, 0.1463, 0.2407], ["C", "2i", 0.1396, 0.7416, 0.8768], ["C", "2i", 0.103, 0.1316, 0.3318], ["C", "2i", 0.2245, 0.1002, 0.1059], ["C", "2i", 0.2098, 0.7129, 0.4989], ["C", "2i", 0.2348, 0.2768, 0.7816], ["C", "2i", 0.2533, 0.0788, 0.1898], ["C", "2i", 0.2637, 0.2322, 0.8618], ["C", "2i", 0.3177, 0.5996, 0.4372], ["C", "2i", 0.3615, 0.5992, 0.1068], ["C", "2i", 0.3791, 0.4272, 0.6694], ["C", "2i", 0.3887, 0.556, 0.1872], ["C", "2i", 0.4084, 0.3828, 0.7567], ["C", "2i", 0.4646, 0.2948, 0.9177], ["H", "2i", 0.0573, 0.9362, 0.6517], ["H", "2i", -0.0079, 0.7931, 0.9929], ["H", "2i", 0.0491, 0.7743, 0.4701], ["H", "2i", 0.0764, 0.2295, 0.7382], ["H", "2i", 0.114, 0.2501, 0.3658], ["H", "2i", 0.1437, 0.6414, 0.5445], ["H", "2i", 0.1286, 0.1482, 0.88], ["H", "2i", 0.2465, 0.7127, 0.7544], ["H", "2i", 0.1843, 0.4079, 0.6411], ["H", "2i", 0.2049, 0.5494, 0.0634], ["H", "2i", 0.2911, 0.6688, 0.9011], ["H", "2i", 0.2527, 0.4734, 0.2062], ["H", "2i", 0.3567, 0.0457, 0.0669], ["H", "2i", 0.3483, 0.8039, 0.5283], ["H", "2i", 0.4078, 0.0092, 0.215], ["H", "2i", 0.4365, 0.5516, 0.6655], ["H", "2i", 0.4851, 0.2613, 0.9805], ["O", "2i", 0.2899, 0.4539, 0.4331], ["O", "2i", 0.3038, 0.1033, 0.5854], ["O", "2i", 0.3316, 0.059, 0.3635], ["N", "2i", 0.2922, 0.8972, 0.3542], ["N", "2i", 0.4554, 0.6649, 0.3813], ["N", "2i", 0.4903, 0.832, 0.3854]], "relaxed_in": "r²SCAN+rVV10", "starting_structure": "a measured one from the Crystallography Open Database"}, "ground_state": {"method": "r²SCAN+rVV10", "program": "dft", "energy_above_hull_meV_per_atom": 318, "magnetic_order": "none"}, "notes_on_the_results": {"notes": ["The conduction band comes within 0.02 eV of its bottom at the zone-boundary point k = (0.5, 0, 0) too.", "Electrons, whose edge lies at the zone-boundary point k = (0.5, 0, −0.5): 3.54 mₑ along a, 63 along b and 480 normal to the ab plane, with a harmonic mean of 9.99. Their band comes within 0.02 eV of that edge at the zone-boundary point k = (0.5, 0, 0), where the gap counts as direct. Their density-of-states mass, with all bands and valleys, is 8.52 mₑ. At the edge's own wavevector, the next band lies 0.03 eV higher. Among the states within 0.1 eV of the edge, that vertical distance falls to zero.", "Holes, whose edge lies at the zone-boundary point k = (0.5, 0, 0): 6.84 mₑ at 4° from a, 23.0 at 3° from b and 93 normal to the ab plane, with a harmonic mean of 15.0. Their density-of-states mass, with all bands and valleys, is 6.95 mₑ. At the edge's own wavevector, the next band lies 0.16 eV lower. Among the states within 0.1 eV of the edge, that vertical distance falls to about 0.05 eV.", "HSE06 puts the valence top at Γ, so the holes' masses may differ from these.", "The remaining notes are on the crystal's structure and ground state.", "Its volume ends 5% smaller than in the measured structure from which it began. The calculation leaves out thermal and zero-point expansion."], "on_the_method": {"known_error": "We have no test on crystals of molecules or on bands as narrow as its electrons' and holes', whose masses depend strongly on the functional, and whose real carriers often hop as small polarons."}}, "run_times": {"this_property": ["r²SCAN+rVV10 single point with band energies, 4 runs (78 atoms, 16 k-points): from 21 s (bands at 168 k-points) to 50 s (bands at 320 k-points) on 16 vCPUs (AMD EPYC), summing to 2.2 min.", "BoltzTraP2, band interpolation and Boltzmann transport (78 atoms, 12 bands, 186 irreducible k-points): 4 s on 4 vCPUs (AMD EPYC).", "Together these used 36 vCPU-minutes."]}}